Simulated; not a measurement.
{"formula": "LiPaCl5", "space_group": "C2/c", "property": "effective masses", "method": {"name": "r²SCAN+rVV10 without spin–orbit coupling or phonons, as the bare bands' conductivity masses, averaged over each edge's carriers at 300 K", "program": "The DFT code and BoltzTraP2 26.3.1"}, "notes": ["A carrier's mass is the harmonic mean over directions.", "The distance to the next band is the least at one k-point, among the states within 0.1 eV of the edge.", "The moments are held in their order, which a real crystal may have lost at 300 K. Another order, even of nearly the same energy, can halve or double a heavy mass.", "Values are capped at 50 mₑ. A heavier mass is only rough, and the interpolation's noise can make it far too light.", "In reality an actinide's 5f bands are much changed by spin–orbit coupling and by correlation, which are left out, so the figures for any edge that is made of them are only a rough guide.", "Coordinates of k are in the reciprocal axes of the conventional cell.", "The remaining notes are on the crystal's structure and ground state.", "Few compounds of Pa have been made, so a missing competing phase is likelier than usual.", "A partly filled 5f shell has several states in r²SCAN, and a calculation can end in one that is up to 0.1 eV per atom above the lowest, with another gap and another ranking of the magnetic orders.", "r²SCAN puts the filled 5f levels of protactinium too high and the empty ones too low, so the real gap may be much wider than r²SCAN's, as it was by 1.5 to 2 eV in our tests of three dioxides.", "With spin–orbit coupling a gap in r²SCAN+rVV10 is usually too narrow, so it needn't be nearer the real one than the gap without.", "r²SCAN+rVV10 can choose the wrong magnetic order, or give one to a crystal that really has none."], "caution": "Some of these results are doubtful; see the notes after them.", "values": {"electron_mass_mₑ": "over 50", "electron_masses_by_direction_mₑ": {"at 4° from the normal to the ab plane": "over 50", "along b": "over 50", "at 4° from a": "over 50"}, "electron_density_of_states_mass_mₑ": 25, "effective_density_of_conduction_states_at_300_K_per_cm3": 3.2e+21, "conduction_bottom_at": "zone-boundary point k = (0.5, 0.5, −0.5)", "distance_to_the_next_conduction_band_of_its_spin_eV": 0.13, "hole_mass_mₑ": "over 50", "hole_masses_by_direction_mₑ": {"at 10° from a": "over 50", "along b": "over 50", "at 10° from the normal to the ab plane": "over 50"}, "hole_density_of_states_mass_mₑ": 32, "effective_density_of_valence_states_at_300_K_per_cm3": 4.6e+21, "valence_top_at": "zone-boundary point k = (0, 0, 0.5)", "distance_to_the_next_valence_band_of_its_spin_eV": 2.86}, "structure": {"cell": {"a": 10.344, "b": 9.012, "c": 10.196, "beta": 118.53}, "sites": [["Li", "4e", 0, 0.1549, 0.25], ["Pa", "4c", 0.25, 0.25, 0], ["Cl", "4e", 0, 0.6655, 0.25], ["Cl", "8f", 0.123, 0.3138, 0.1614], ["Cl", "8f", 0.1624, 0.0262, 0.4688]], "relaxed_in": "r²SCAN+rVV10", "starting_structure": "a calculated one from the Alexandria database"}, "ground_state": {"method": "r²SCAN+rVV10", "program": "dft", "energy_above_hull_meV_per_atom": 71, "magnetic_order": "antiferromagnetic", "kind_of_order_is_decided_in_this_method": false}, "notes_on_the_results": {"notes": ["Electrons, whose edge lies at the zone-boundary point k = (0.5, 0.5, −0.5): 170 mₑ at 4° from the normal to the ab plane, 380 along b and 540 at 4° from a, with a harmonic mean of 290. Their density-of-states mass, with all bands and valleys, is 25.3 mₑ. At the edge's own wavevector, the next band of its spin lies 0.16 eV higher. Among the states within 0.1 eV of the edge, that vertical distance falls to about 0.13 eV.", "The valence band comes within 0.02 eV of its top at the zone-boundary point k = (0.5, 0.5, −0.5) too.", "Holes, whose edge lies at the zone-boundary point k = (0, 0, 0.5): 28000 mₑ at 10° from a, 36000 along b and 98000 at 10° from the normal to the ab plane, with a harmonic mean of 40000. Their band comes within 0.02 eV of that edge at the zone-boundary point k = (0.5, 0.5, −0.5), where the gap counts as direct. Their density-of-states mass, with all bands and valleys, is 32.1 mₑ. At the edge's own wavevector, the next band of its spin lies 2.99 eV lower. Among the states within 0.1 eV of the edge, that vertical distance falls to about 2.86 eV.", "The gap of these bands, 1.19 eV, is well under HSE06's, 3.34, so their edges may be other states than the real ones, or have other shapes.", "The remaining notes are on the crystal's structure and ground state.", "The ground state's moments on protactinium are the spins alone, without the orbital moments that spin–orbit coupling brings. The real moments on protactinium, and their order, may be quite different, or they may vanish.", "The magnetic order is undecided, since the lowest states are too close to rank with confidence.", "The gap depends on the order: in r²SCAN+rVV10 and on the same k-points, another state, with a net moment of 1.0 μB per formula unit, has a gap that is 0.16 eV narrower."], "on_the_method": {"known_error": "We have no test on magnets or on bands as narrow as its electrons' and holes', whose masses depend strongly on the functional, and whose real carriers often hop as small polarons."}}, "run_times": {"this_property": ["r²SCAN+rVV10 single point with band energies, 5 runs (14 atoms, 96 k-points, spin-polarised): from 14 s (bands at 1 k-point) to 57 s (bands at 68 k-points) on 16 vCPUs, summing to 2.8 min.", "BoltzTraP2, band interpolation and Boltzmann transport (14 atoms, 14 bands, 68 irreducible k-points): 5 s on 4 vCPUs (AMD EPYC).", "Together these used 45 vCPU-minutes."]}}